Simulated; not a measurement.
{"series": "insertion in a surface bond, as the face changes (reaction: SiCl₂(g) + H* → SiHCl₂*; crystal: Si; cover of the other sites: H)", "what_changes": "the face", "about": "These values are gathered from the members' own records, and the series may have further members that aren't given here. A pair of members is compared in the methods that have both. The methods disagree on it if two put it in opposite orders, each by more than any stated margin, and it's otherwise too close to tell if one is within that margin. Signs are counted likewise. A percentage is null where the mean size is within the margin. Agreement between methods doesn't show that they're right.", "quantities": [{"quantity": "the barrier from the lowest earlier minimum on the surface to the saddle, in eV", "methods_and_checks": [{"for": ["(001)-2×1 with rebonded SB steps, at a surface Si atom that is rebonded to a step", "(110), at a surface Si atom", "(111), at a surface Si atom"], "about": "Plane-wave PAW DFT on slabs in the DFT code, with no zero-point terms. A learned potential proposed the structures, r²SCAN+rVV10 converged them, and any other method is a single point on those. This sort of step hasn't been checked against measurements. Where 17 of our saddles' energies from the gas were set against experiments, mostly for small molecules on silicon and metals, r²SCAN+rVV10 was off by 0.38 eV on average (70% of their mean size), and too low in 16. On the same structures the error was 0.30 eV (55%) in rev-vdW-DF2, 0.28 eV (51%) in RPBE. RPBE has no dispersion term, so can put a state that dispersion binds, as it does a large adsorbed molecule, far too high. The methods' agreement is therefore also counted without it. A value “on a cluster” is a hybrid's on the slab, corrected to the named method on a cluster that is cut from it, and so isn't independent of that hybrid's."}, {"for": ["(001)-2×1 with unrebonded SB steps, at a surface Si atom at a step's edge", "(001)-2×1, at a surface Si atom"], "about": "Plane-wave PAW DFT on slabs in the DFT code, with no zero-point terms. A learned potential proposed the structures, r²SCAN+rVV10 converged them, and any other method is a single point on those. This sort of step hasn't been checked against measurements. Where 17 of our saddles' energies from the gas were set against experiments, mostly for small molecules on silicon and metals, r²SCAN+rVV10 was off by 0.38 eV on average (70% of their mean size), and too low in 16. On the same structures the error was 0.30 eV (55%) in rev-vdW-DF2, 0.28 eV (51%) in RPBE. RPBE has no dispersion term, so can put a state that dispersion binds, as it does a large adsorbed molecule, far too high. The methods' agreement is therefore also counted without it."}], "members": [{"member": "(001)-2×1 with rebonded SB steps, at a surface Si atom that is rebonded to a step", "r²SCAN+rVV10": 0.62, "CCSD(T) on a cluster": 0.81, "HSE06-D3(BJ)": 0.82, "rev-vdW-DF2": 0.71, "RPBE": 0.34, "ωB97M-V": 0.93}, {"member": "(001)-2×1 with unrebonded SB steps, at a surface Si atom at a step's edge", "r²SCAN+rVV10": 0.53, "HSE06-D3(BJ)": 0.52, "rev-vdW-DF2": 0.67, "RPBE": 0.84, "ωB97M-V": 0.78}, {"member": "(001)-2×1, at a surface Si atom", "r²SCAN+rVV10": 0.56, "HSE06-D3(BJ)": 0.74, "rev-vdW-DF2": 0.65, "RPBE": 0.47, "ωB97M-V": 0.81}, {"member": "(110), at a surface Si atom", "r²SCAN+rVV10": 0.57, "CCSD(T) on a cluster": 0.72, "HSE06-D3(BJ)": 0.61, "rev-vdW-DF2": 0.7, "RPBE": 0.73, "ωB97M-V": 0.8}, {"member": "(111), at a surface Si atom", "r²SCAN+rVV10": 0.37, "CCSD(T) on a cluster": 0.52, "HSE06-D3(BJ)": 0.42, "rev-vdW-DF2": 0.52, "RPBE": 0.62, "ωB97M-V": 0.6}], "agreement": {"margin": 0.03, "all methods but CCSD(T) on a cluster and RPBE": {"on_each_member's_sign": {"agree": 5, "disagree": 0}, "on_each_pair's_order": {"agree": 6, "disagree": 1, "too_close_to_tell": 3}}, "all methods": {"on_each_member's_sign": {"agree": 5, "disagree": 0}, "on_each_pair's_order": {"agree": 2, "disagree": 8}}, "HSE06-D3(BJ) against r²SCAN+rVV10": {"on_each_member's_sign": {"agree": 5, "disagree": 0}, "on_each_pair's_order": {"agree": 8, "disagree": 0, "too_close_to_tell": 2}, "mean_difference": 0.092, "mean_absolute_difference_as_percent_of_the_mean_size": 18.1, "mean_absolute_difference_in_changes_between_members_as_percent_of_their_mean_size": 103.7}, "rev-vdW-DF2 against r²SCAN+rVV10": {"on_each_member's_sign": {"agree": 5, "disagree": 0}, "on_each_pair's_order": {"agree": 6, "disagree": 0, "too_close_to_tell": 4}, "mean_difference": 0.12, "mean_absolute_difference_as_percent_of_the_mean_size": 22.6, "mean_absolute_difference_in_changes_between_members_as_percent_of_their_mean_size": 31.5}, "ωB97M-V against r²SCAN+rVV10": {"on_each_member's_sign": {"agree": 5, "disagree": 0}, "on_each_pair's_order": {"agree": 7, "disagree": 0, "too_close_to_tell": 3}, "mean_difference": 0.254, "mean_absolute_difference_as_percent_of_the_mean_size": 47.9, "mean_absolute_difference_in_changes_between_members_as_percent_of_their_mean_size": 33.3}, "RPBE against r²SCAN+rVV10": {"on_each_member's_sign": {"agree": 5, "disagree": 0}, "on_each_pair's_order": {"agree": 2, "disagree": 6, "too_close_to_tell": 2}, "mean_difference": 0.07, "mean_absolute_difference_as_percent_of_the_mean_size": 41.1, "mean_absolute_difference_in_changes_between_members_as_percent_of_their_mean_size": 281.5}, "CCSD(T) on a cluster against r²SCAN+rVV10": {"on_each_member's_sign": {"agree": 3, "disagree": 0}, "on_each_pair's_order": {"agree": 3, "disagree": 0}, "mean_difference": 0.163, "mean_absolute_difference_as_percent_of_the_mean_size": 31.4, "mean_absolute_difference_in_changes_between_members_as_percent_of_their_mean_size": 16.0}}}, {"quantity": "the largest rise on the whole way from the reactants to the products, any desorption included, in eV", "methods_and_checks": [{"for": ["(001)-2×1 with rebonded SB steps, at a surface Si atom that is rebonded to a step", "(110), at a surface Si atom", "(111), at a surface Si atom"], "about": "Plane-wave PAW DFT on slabs in the DFT code, with no zero-point terms. A learned potential proposed the structures, r²SCAN+rVV10 converged them, and any other method is a single point on those. This sort of step hasn't been checked against measurements. Where 17 of our saddles' energies from the gas were set against experiments, mostly for small molecules on silicon and metals, r²SCAN+rVV10 was off by 0.38 eV on average (70% of their mean size), and too low in 16. On the same structures the error was 0.30 eV (55%) in rev-vdW-DF2, 0.28 eV (51%) in RPBE. RPBE has no dispersion term, so can put a state that dispersion binds, as it does a large adsorbed molecule, far too high. The methods' agreement is therefore also counted without it. A value “on a cluster” is a hybrid's on the slab, corrected to the named method on a cluster that is cut from it, and so isn't independent of that hybrid's."}, {"for": ["(001)-2×1 with unrebonded SB steps, at a surface Si atom at a step's edge", "(001)-2×1, at a surface Si atom"], "about": "Plane-wave PAW DFT on slabs in the DFT code, with no zero-point terms. A learned potential proposed the structures, r²SCAN+rVV10 converged them, and any other method is a single point on those. This sort of step hasn't been checked against measurements. Where 17 of our saddles' energies from the gas were set against experiments, mostly for small molecules on silicon and metals, r²SCAN+rVV10 was off by 0.38 eV on average (70% of their mean size), and too low in 16. On the same structures the error was 0.30 eV (55%) in rev-vdW-DF2, 0.28 eV (51%) in RPBE. RPBE has no dispersion term, so can put a state that dispersion binds, as it does a large adsorbed molecule, far too high. The methods' agreement is therefore also counted without it."}], "members": [{"member": "(001)-2×1 with rebonded SB steps, at a surface Si atom that is rebonded to a step", "r²SCAN+rVV10": 0.62, "CCSD(T) on a cluster": 0.81, "HSE06-D3(BJ)": 0.82, "rev-vdW-DF2": 0.71, "RPBE": 0.54, "ωB97M-V": 0.93}, {"member": "(001)-2×1 with unrebonded SB steps, at a surface Si atom at a step's edge", "r²SCAN+rVV10": 0.53, "HSE06-D3(BJ)": 0.52, "rev-vdW-DF2": 0.67, "RPBE": 1.04, "ωB97M-V": 0.78}, {"member": "(001)-2×1, at a surface Si atom", "r²SCAN+rVV10": 0.56, "HSE06-D3(BJ)": 0.74, "rev-vdW-DF2": 0.65, "RPBE": 0.76, "ωB97M-V": 0.81}, {"member": "(110), at a surface Si atom", "r²SCAN+rVV10": 0.57, "CCSD(T) on a cluster": 0.72, "HSE06-D3(BJ)": 0.61, "rev-vdW-DF2": 0.7, "RPBE": 0.81, "ωB97M-V": 0.8}, {"member": "(111), at a surface Si atom", "r²SCAN+rVV10": 0.37, "CCSD(T) on a cluster": 0.52, "HSE06-D3(BJ)": 0.42, "rev-vdW-DF2": 0.52, "RPBE": 0.72, "ωB97M-V": 0.6}], "agreement": {"margin": 0.03, "all methods but CCSD(T) on a cluster and RPBE": {"on_each_member's_sign": {"agree": 5, "disagree": 0}, "on_each_pair's_order": {"agree": 6, "disagree": 1, "too_close_to_tell": 3}}, "all methods": {"on_each_member's_sign": {"agree": 5, "disagree": 0}, "on_each_pair's_order": {"agree": 3, "disagree": 7}}, "HSE06-D3(BJ) against r²SCAN+rVV10": {"on_each_member's_sign": {"agree": 5, "disagree": 0}, "on_each_pair's_order": {"agree": 8, "disagree": 0, "too_close_to_tell": 2}, "mean_difference": 0.092, "mean_absolute_difference_as_percent_of_the_mean_size": 18.1, "mean_absolute_difference_in_changes_between_members_as_percent_of_their_mean_size": 103.7}, "rev-vdW-DF2 against r²SCAN+rVV10": {"on_each_member's_sign": {"agree": 5, "disagree": 0}, "on_each_pair's_order": {"agree": 6, "disagree": 0, "too_close_to_tell": 4}, "mean_difference": 0.12, "mean_absolute_difference_as_percent_of_the_mean_size": 22.6, "mean_absolute_difference_in_changes_between_members_as_percent_of_their_mean_size": 31.5}, "ωB97M-V against r²SCAN+rVV10": {"on_each_member's_sign": {"agree": 5, "disagree": 0}, "on_each_pair's_order": {"agree": 7, "disagree": 0, "too_close_to_tell": 3}, "mean_difference": 0.254, "mean_absolute_difference_as_percent_of_the_mean_size": 47.9, "mean_absolute_difference_in_changes_between_members_as_percent_of_their_mean_size": 33.3}, "RPBE against r²SCAN+rVV10": {"on_each_member's_sign": {"agree": 5, "disagree": 0}, "on_each_pair's_order": {"agree": 3, "disagree": 5, "too_close_to_tell": 2}, "mean_difference": 0.244, "mean_absolute_difference_as_percent_of_the_mean_size": 52.1, "mean_absolute_difference_in_changes_between_members_as_percent_of_their_mean_size": 246.3}, "CCSD(T) on a cluster against r²SCAN+rVV10": {"on_each_member's_sign": {"agree": 3, "disagree": 0}, "on_each_pair's_order": {"agree": 3, "disagree": 0}, "mean_difference": 0.163, "mean_absolute_difference_as_percent_of_the_mean_size": 31.4, "mean_absolute_difference_in_changes_between_members_as_percent_of_their_mean_size": 16.0}}}, {"quantity": "the saddle's energy from the gas, in eV", "methods_and_checks": [{"for": ["(001)-2×1 with rebonded SB steps, at a surface Si atom that is rebonded to a step", "(110), at a surface Si atom", "(111), at a surface Si atom"], "about": "Plane-wave PAW DFT on slabs in the DFT code, with no zero-point terms. A learned potential proposed the structures, r²SCAN+rVV10 converged them, and any other method is a single point on those. This sort of step hasn't been checked against measurements. Where 17 of our saddles' energies from the gas were set against experiments, mostly for small molecules on silicon and metals, r²SCAN+rVV10 was off by 0.38 eV on average (70% of their mean size), and too low in 16. On the same structures the error was 0.30 eV (55%) in rev-vdW-DF2, 0.28 eV (51%) in RPBE. RPBE has no dispersion term, so can put a state that dispersion binds, as it does a large adsorbed molecule, far too high. The methods' agreement is therefore also counted without it. A value “on a cluster” is a hybrid's on the slab, corrected to the named method on a cluster that is cut from it, and so isn't independent of that hybrid's."}, {"for": ["(001)-2×1 with unrebonded SB steps, at a surface Si atom at a step's edge", "(001)-2×1, at a surface Si atom"], "about": "Plane-wave PAW DFT on slabs in the DFT code, with no zero-point terms. A learned potential proposed the structures, r²SCAN+rVV10 converged them, and any other method is a single point on those. This sort of step hasn't been checked against measurements. Where 17 of our saddles' energies from the gas were set against experiments, mostly for small molecules on silicon and metals, r²SCAN+rVV10 was off by 0.38 eV on average (70% of their mean size), and too low in 16. On the same structures the error was 0.30 eV (55%) in rev-vdW-DF2, 0.28 eV (51%) in RPBE. RPBE has no dispersion term, so can put a state that dispersion binds, as it does a large adsorbed molecule, far too high. The methods' agreement is therefore also counted without it."}], "members": [{"member": "(001)-2×1 with rebonded SB steps, at a surface Si atom that is rebonded to a step", "r²SCAN+rVV10": -0.09, "CCSD(T) on a cluster": 0.22, "HSE06-D3(BJ)": -0.18, "rev-vdW-DF2": 0.06, "RPBE": 0.54, "ωB97M-V": 0.29}, {"member": "(001)-2×1 with unrebonded SB steps, at a surface Si atom at a step's edge", "r²SCAN+rVV10": 0.01, "HSE06-D3(BJ)": -0.16, "rev-vdW-DF2": 0.2, "RPBE": 1.04, "ωB97M-V": 0.37}, {"member": "(001)-2×1, at a surface Si atom", "r²SCAN+rVV10": -0.07, "HSE06-D3(BJ)": -0.2, "rev-vdW-DF2": 0.09, "RPBE": 0.76, "ωB97M-V": 0.26}, {"member": "(110), at a surface Si atom", "r²SCAN+rVV10": 0.05, "CCSD(T) on a cluster": 0.35, "HSE06-D3(BJ)": -0.05, "rev-vdW-DF2": 0.21, "RPBE": 0.81, "ωB97M-V": 0.42}, {"member": "(111), at a surface Si atom", "r²SCAN+rVV10": -0.02, "CCSD(T) on a cluster": 0.25, "HSE06-D3(BJ)": -0.14, "rev-vdW-DF2": 0.14, "RPBE": 0.72, "ωB97M-V": 0.32}], "agreement": {"margin": 0.03, "all methods but CCSD(T) on a cluster and RPBE": {"on_each_member's_sign": {"agree": 0, "disagree": 5}, "on_each_pair's_order": {"agree": 5, "disagree": 0, "too_close_to_tell": 5}}, "all methods": {"on_each_member's_sign": {"agree": 0, "disagree": 5}, "on_each_pair's_order": {"agree": 4, "disagree": 2, "too_close_to_tell": 4}}, "HSE06-D3(BJ) against r²SCAN+rVV10": {"on_each_member's_sign": {"agree": 2, "disagree": 1, "too_close_to_tell": 2}, "on_each_pair's_order": {"agree": 7, "disagree": 0, "too_close_to_tell": 3}, "mean_difference": -0.122, "mean_absolute_difference_as_percent_of_the_mean_size": 254.2, "mean_absolute_difference_in_changes_between_members_as_percent_of_their_mean_size": 52.8}, "rev-vdW-DF2 against r²SCAN+rVV10": {"on_each_member's_sign": {"agree": 1, "disagree": 2, "too_close_to_tell": 2}, "on_each_pair's_order": {"agree": 7, "disagree": 0, "too_close_to_tell": 3}, "mean_difference": 0.164, "mean_absolute_difference_as_percent_of_the_mean_size": 341.7, "mean_absolute_difference_in_changes_between_members_as_percent_of_their_mean_size": 22.2}, "ωB97M-V against r²SCAN+rVV10": {"on_each_member's_sign": {"agree": 1, "disagree": 2, "too_close_to_tell": 2}, "on_each_pair's_order": {"agree": 7, "disagree": 0, "too_close_to_tell": 3}, "mean_difference": 0.356, "mean_absolute_difference_as_percent_of_the_mean_size": 741.7, "mean_absolute_difference_in_changes_between_members_as_percent_of_their_mean_size": 36.1}, "RPBE against r²SCAN+rVV10": {"on_each_member's_sign": {"agree": 1, "disagree": 2, "too_close_to_tell": 2}, "on_each_pair's_order": {"agree": 6, "disagree": 2, "too_close_to_tell": 2}, "mean_difference": 0.798, "mean_absolute_difference_as_percent_of_the_mean_size": 1662.5, "mean_absolute_difference_in_changes_between_members_as_percent_of_their_mean_size": 247.2}, "CCSD(T) on a cluster against r²SCAN+rVV10": {"on_each_member's_sign": {"agree": 1, "disagree": 1, "too_close_to_tell": 1}, "on_each_pair's_order": {"agree": 2, "disagree": 0, "too_close_to_tell": 1}, "mean_difference": 0.293, "mean_absolute_difference_as_percent_of_the_mean_size": 550.0, "mean_absolute_difference_in_changes_between_members_as_percent_of_their_mean_size": 28.6}}}, {"quantity": "the adsorption energy, in eV", "methods_and_checks": [{"for": ["(001)-2×1 with rebonded SB steps, at a surface Si atom that is rebonded to a step", "(110), at a surface Si atom", "(111), at a surface Si atom"], "about": "Plane-wave PAW DFT on slabs in the DFT code, with no zero-point terms. A learned potential proposed the structures, r²SCAN+rVV10 converged them, and any other method is a single point on those. This sort of step hasn't been checked against measurements. Where 17 of our saddles' energies from the gas were set against experiments, mostly for small molecules on silicon and metals, r²SCAN+rVV10 was off by 0.38 eV on average (70% of their mean size), and too low in 16. On the same structures the error was 0.30 eV (55%) in rev-vdW-DF2, 0.28 eV (51%) in RPBE. RPBE has no dispersion term, so can put a state that dispersion binds, as it does a large adsorbed molecule, far too high. The methods' agreement is therefore also counted without it. A value “on a cluster” is a hybrid's on the slab, corrected to the named method on a cluster that is cut from it, and so isn't independent of that hybrid's."}, {"for": ["(001)-2×1 with unrebonded SB steps, at a surface Si atom at a step's edge", "(001)-2×1, at a surface Si atom"], "about": "Plane-wave PAW DFT on slabs in the DFT code, with no zero-point terms. A learned potential proposed the structures, r²SCAN+rVV10 converged them, and any other method is a single point on those. This sort of step hasn't been checked against measurements. Where 17 of our saddles' energies from the gas were set against experiments, mostly for small molecules on silicon and metals, r²SCAN+rVV10 was off by 0.38 eV on average (70% of their mean size), and too low in 16. On the same structures the error was 0.30 eV (55%) in rev-vdW-DF2, 0.28 eV (51%) in RPBE. RPBE has no dispersion term, so can put a state that dispersion binds, as it does a large adsorbed molecule, far too high. The methods' agreement is therefore also counted without it."}], "members": [{"member": "(001)-2×1 with rebonded SB steps, at a surface Si atom that is rebonded to a step", "r²SCAN+rVV10": -0.71, "CCSD(T) on a cluster": -0.59, "HSE06-D3(BJ)": -1.0, "rev-vdW-DF2": -0.65, "RPBE": 0.2, "ωB97M-V": -0.65}, {"member": "(001)-2×1 with unrebonded SB steps, at a surface Si atom at a step's edge", "r²SCAN+rVV10": -0.51, "HSE06-D3(BJ)": -0.68, "rev-vdW-DF2": -0.48, "RPBE": 0.19, "ωB97M-V": -0.41}, {"member": "(001)-2×1, at a surface Si atom", "r²SCAN+rVV10": -0.63, "HSE06-D3(BJ)": -0.94, "rev-vdW-DF2": -0.56, "RPBE": 0.28, "ωB97M-V": -0.55}, {"member": "(110), at a surface Si atom", "r²SCAN+rVV10": -0.52, "CCSD(T) on a cluster": -0.37, "HSE06-D3(BJ)": -0.65, "rev-vdW-DF2": -0.49, "RPBE": 0.08, "ωB97M-V": -0.38}, {"member": "(111), at a surface Si atom", "r²SCAN+rVV10": -0.4, "CCSD(T) on a cluster": -0.28, "HSE06-D3(BJ)": -0.56, "rev-vdW-DF2": -0.39, "RPBE": 0.1, "ωB97M-V": -0.29}], "agreement": {"margin": 0.03, "all methods but CCSD(T) on a cluster and RPBE": {"on_each_member's_sign": {"agree": 5, "disagree": 0}, "on_each_pair's_order": {"agree": 9, "disagree": 0, "too_close_to_tell": 1}}, "all methods": {"on_each_member's_sign": {"agree": 0, "disagree": 5}, "on_each_pair's_order": {"agree": 1, "disagree": 6, "too_close_to_tell": 3}}, "HSE06-D3(BJ) against r²SCAN+rVV10": {"on_each_member's_sign": {"agree": 5, "disagree": 0}, "on_each_pair's_order": {"agree": 9, "disagree": 0, "too_close_to_tell": 1}, "mean_difference": -0.212, "mean_absolute_difference_as_percent_of_the_mean_size": 38.3, "mean_absolute_difference_in_changes_between_members_as_percent_of_their_mean_size": 66.2}, "rev-vdW-DF2 against r²SCAN+rVV10": {"on_each_member's_sign": {"agree": 5, "disagree": 0}, "on_each_pair's_order": {"agree": 9, "disagree": 0, "too_close_to_tell": 1}, "mean_difference": 0.04, "mean_absolute_difference_as_percent_of_the_mean_size": 7.2, "mean_absolute_difference_in_changes_between_members_as_percent_of_their_mean_size": 20.3}, "ωB97M-V against r²SCAN+rVV10": {"on_each_member's_sign": {"agree": 5, "disagree": 0}, "on_each_pair's_order": {"agree": 9, "disagree": 0, "too_close_to_tell": 1}, "mean_difference": 0.098, "mean_absolute_difference_as_percent_of_the_mean_size": 17.7, "mean_absolute_difference_in_changes_between_members_as_percent_of_their_mean_size": 25.7}, "RPBE against r²SCAN+rVV10": {"on_each_member's_sign": {"agree": 0, "disagree": 5}, "on_each_pair's_order": {"agree": 1, "disagree": 6, "too_close_to_tell": 3}, "mean_difference": 0.724, "mean_absolute_difference_as_percent_of_the_mean_size": 130.7, "mean_absolute_difference_in_changes_between_members_as_percent_of_their_mean_size": 152.7}, "CCSD(T) on a cluster against r²SCAN+rVV10": {"on_each_member's_sign": {"agree": 3, "disagree": 0}, "on_each_pair's_order": {"agree": 3, "disagree": 0}, "mean_difference": 0.13, "mean_absolute_difference_as_percent_of_the_mean_size": 23.9, "mean_absolute_difference_in_changes_between_members_as_percent_of_their_mean_size": 9.7}}}, {"quantity": "the reaction energy, in eV", "methods_and_checks": [{"for": ["(001)-2×1 with rebonded SB steps, at a surface Si atom that is rebonded to a step", "(110), at a surface Si atom", "(111), at a surface Si atom"], "about": "Plane-wave PAW DFT on slabs in the DFT code, with no zero-point terms. A learned potential proposed the structures, r²SCAN+rVV10 converged them, and any other method is a single point on those. This sort of step hasn't been checked against measurements. Where 17 of our saddles' energies from the gas were set against experiments, mostly for small molecules on silicon and metals, r²SCAN+rVV10 was off by 0.38 eV on average (70% of their mean size), and too low in 16. On the same structures the error was 0.30 eV (55%) in rev-vdW-DF2, 0.28 eV (51%) in RPBE. RPBE has no dispersion term, so can put a state that dispersion binds, as it does a large adsorbed molecule, far too high. The methods' agreement is therefore also counted without it. A value “on a cluster” is a hybrid's on the slab, corrected to the named method on a cluster that is cut from it, and so isn't independent of that hybrid's."}, {"for": ["(001)-2×1 with unrebonded SB steps, at a surface Si atom at a step's edge", "(001)-2×1, at a surface Si atom"], "about": "Plane-wave PAW DFT on slabs in the DFT code, with no zero-point terms. A learned potential proposed the structures, r²SCAN+rVV10 converged them, and any other method is a single point on those. This sort of step hasn't been checked against measurements. Where 17 of our saddles' energies from the gas were set against experiments, mostly for small molecules on silicon and metals, r²SCAN+rVV10 was off by 0.38 eV on average (70% of their mean size), and too low in 16. On the same structures the error was 0.30 eV (55%) in rev-vdW-DF2, 0.28 eV (51%) in RPBE. RPBE has no dispersion term, so can put a state that dispersion binds, as it does a large adsorbed molecule, far too high. The methods' agreement is therefore also counted without it."}], "members": [{"member": "(001)-2×1 with rebonded SB steps, at a surface Si atom that is rebonded to a step", "r²SCAN+rVV10": -2.08, "CCSD(T) on a cluster": -1.99, "HSE06-D3(BJ)": -2.21, "rev-vdW-DF2": -1.79, "RPBE": -1.21, "ωB97M-V": -1.87}, {"member": "(001)-2×1 with unrebonded SB steps, at a surface Si atom at a step's edge", "r²SCAN+rVV10": -1.75, "HSE06-D3(BJ)": -1.91, "rev-vdW-DF2": -1.44, "RPBE": -0.69, "ωB97M-V": -1.54}, {"member": "(001)-2×1, at a surface Si atom", "r²SCAN+rVV10": -2.03, "HSE06-D3(BJ)": -2.18, "rev-vdW-DF2": -1.74, "RPBE": -1.07, "ωB97M-V": -1.83}, {"member": "(110), at a surface Si atom", "r²SCAN+rVV10": -1.92, "CCSD(T) on a cluster": -1.83, "HSE06-D3(BJ)": -2.05, "rev-vdW-DF2": -1.61, "RPBE": -1.0, "ωB97M-V": -1.7}, {"member": "(111), at a surface Si atom", "r²SCAN+rVV10": -1.94, "CCSD(T) on a cluster": -1.86, "HSE06-D3(BJ)": -2.1, "rev-vdW-DF2": -1.65, "RPBE": -1.08, "ωB97M-V": -1.72}], "agreement": {"margin": 0.03, "all methods but CCSD(T) on a cluster and RPBE": {"on_each_member's_sign": {"agree": 5, "disagree": 0}, "on_each_pair's_order": {"agree": 8, "disagree": 0, "too_close_to_tell": 2}}, "all methods": {"on_each_member's_sign": {"agree": 5, "disagree": 0}, "on_each_pair's_order": {"agree": 7, "disagree": 0, "too_close_to_tell": 3}}, "HSE06-D3(BJ) against r²SCAN+rVV10": {"on_each_member's_sign": {"agree": 5, "disagree": 0}, "on_each_pair's_order": {"agree": 8, "disagree": 0, "too_close_to_tell": 2}, "mean_difference": -0.146, "mean_absolute_difference_as_percent_of_the_mean_size": 7.5, "mean_absolute_difference_in_changes_between_members_as_percent_of_their_mean_size": 11.7}, "rev-vdW-DF2 against r²SCAN+rVV10": {"on_each_member's_sign": {"agree": 5, "disagree": 0}, "on_each_pair's_order": {"agree": 9, "disagree": 0, "too_close_to_tell": 1}, "mean_difference": 0.298, "mean_absolute_difference_as_percent_of_the_mean_size": 15.3, "mean_absolute_difference_in_changes_between_members_as_percent_of_their_mean_size": 7.8}, "ωB97M-V against r²SCAN+rVV10": {"on_each_member's_sign": {"agree": 5, "disagree": 0}, "on_each_pair's_order": {"agree": 9, "disagree": 0, "too_close_to_tell": 1}, "mean_difference": 0.212, "mean_absolute_difference_as_percent_of_the_mean_size": 10.9, "mean_absolute_difference_in_changes_between_members_as_percent_of_their_mean_size": 6.5}, "RPBE against r²SCAN+rVV10": {"on_each_member's_sign": {"agree": 5, "disagree": 0}, "on_each_pair's_order": {"agree": 8, "disagree": 0, "too_close_to_tell": 2}, "mean_difference": 0.934, "mean_absolute_difference_as_percent_of_the_mean_size": 48.0, "mean_absolute_difference_in_changes_between_members_as_percent_of_their_mean_size": 63.6}, "CCSD(T) on a cluster against r²SCAN+rVV10": {"on_each_member's_sign": {"agree": 3, "disagree": 0}, "on_each_pair's_order": {"agree": 2, "disagree": 0, "too_close_to_tell": 1}, "mean_difference": 0.0867, "mean_absolute_difference_as_percent_of_the_mean_size": 4.4, "mean_absolute_difference_in_changes_between_members_as_percent_of_their_mean_size": 6.3}}}]}